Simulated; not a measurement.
{"formula": "Pu2NiSb4", "space_group": "P-4m2", "property": "orbital make-up of the electronic states", "method": {"name": "r²SCAN+rVV10, with Löwdin's projections of the states", "program": "our DFT code", "known_error": "In our tests on 61 crystals, our DFT code and VASP agreed within 0.05 eV on a centre and 1 point on a share nine times in ten, but another choice of orbitals often changes a share by 10 to 60% of itself, and typically moves a centre by 0.1 eV, or by 0.3 for an early metal's d and 0.7 for a metal's p."}, "notes": ["Our DFT code projects the states on free atoms' orbitals, made orthogonal by Löwdin's method, and our own script averages over energy, so counts and shares are approximate.", "A shell's centre is the mean energy of the middle 80% of its filled states, over all its element's atoms, and its marks are the means around their 10% and 90% points. Its count includes its share of the bonds, so a formally empty shell has one too.", "Energies are from the Fermi level, and states are counted down to −12 eV, or −17 for Pu 6d, Sb 5s and Sb 5p. A shell may have gaps between its marks, so its centre is a mean and needn't be a level. Weight in a distant band can pull a mark far out, and the centre too.", "In reality the 5f states of Pu are much changed by spin–orbit coupling and by correlation, which are left out, so their figures are only a rough guide.", "Densities of states are of both spins, and are converged to about 5%, except beside narrow peaks and in dips. Those at the Fermi level are averaged over about 0.1 eV, so beside a steep edge they take in its tail.", "The rest of the states lies in shells that aren't named, such as most elements' outer s, or in no orbital, as between the atoms. Most metals' empty p shells aren't projected on, so their neighbours' counts and shares take in part of that weight.", "The d shell of Pu is wide enough to take in part of the neighbours' states, so its weight in the filled states and at the Fermi level can be too high.", "These states are calculated without spin–orbit coupling, which would split Sb 5p.", "The remaining notes are on the crystal's structure and ground state.", "A partly filled 5f shell has several states in r²SCAN, and a calculation can end in one that is up to 0.1 eV per atom above the lowest, with another gap and another ranking of the magnetic orders. In our tests, r²SCAN's volumes for metals with moments on plutonium ran from 6% too small to 10% too large.", "The ground state's moments on plutonium are the spins alone, without the orbital moments that spin–orbit coupling brings. The real moments on plutonium, and their order, may be quite different, and in many such metals they vanish.", "DFT can miss strong correlation in the 5f bands of plutonium, so the real states at the Fermi level may be quite different.", "r²SCAN+rVV10 can give a metal moments that are too large, or that the real one lacks, and can choose the wrong order."], "caution": "The crystal's structure or ground state is in some doubt; see the notes after the results.", "structure": {"cell": {"a": 4.32, "c": 9.26}, "sites": [["Pu", "2g", 0, 0.5, 0.2293], ["Ni", "1a", 0, 0, 0], ["Sb", "1c", 0.5, 0.5, 0.5], ["Sb", "1d", 0, 0, 0.5], ["Sb", "2g", 0, 0.5, 0.8631]], "relaxed_in": "r²SCAN+rVV10", "starting_structure": "a guess, made by putting other elements into another crystal's structure, and relaxing or resizing it with learned potentials"}, "values": {"filled_shells": {"Pu 6d": {"electrons_per_atom": 2.7, "centre_eV": null, "lower_mark_eV": null, "upper_mark_eV": -0.6}, "Pu 5f": {"electrons_per_atom": 5.3, "centre_eV": -1.15, "lower_mark_eV": -1.9, "upper_mark_eV": -0.3}, "Ni 3d": {"electrons_per_atom": 8.9, "centre_eV": -1.91, "lower_mark_eV": -3.2, "upper_mark_eV": -0.8}, "Sb 5s": {"electrons_per_atom": 1.5, "centre_eV": -9.17, "lower_mark_eV": -10.9, "upper_mark_eV": -5.1}, "Sb 5p": {"electrons_per_atom": 3.3, "centre_eV": -2.62, "lower_mark_eV": -5.4, "upper_mark_eV": -0.7}}, "states_at_the_fermi_level_per_eV_per_atom": 0.52, "mean_states_per_eV_per_atom_in_ranges_from_the_fermi_level": {"−1.5 to 0 eV": 1.58, "−0.3 to 0 eV": 0.96, "0 to 0.3 eV": 0.68, "0 to 1.5 eV": 0.68}, "shares_at_the_fermi_level_percent": {"Pu 5f": 56, "Sb 5p": 22, "Pu 6d": 11, "Ni 3d": 8, "Sb 5s": 1, "the rest": 2}, "states_at_the_fermi_level_per_eV_per_atom_of_its_element": {"Pu 6d": 0.2, "Pu 5f": 1.01, "Ni 3d": 0.29, "Sb 5s": 0.011, "Sb 5p": 0.2}}, "ground_state": {"method": "r²SCAN+rVV10", "program": "our DFT code", "energy_above_hull_meV_per_atom": 0, "magnetic_order": "antiferromagnetic"}, "notes_on_the_results": {"notes": ["Part of Pu 6d lies far down, among the s bands, which pull its lower mark down to −9.3 eV, and can pull its centre too, which comes out at −3.30 eV, so neither is given as a value.", "Within 1.5 eV of the Fermi level the density of states, per eV and atom and averaged over about 0.1 eV, is highest (2.76) at −1.45 eV. It stays above half of that from −1.98 to −0.78 eV, which reaches beyond those 1.5 eV. Within 1.5 eV of the Fermi level it is lowest (0.34) at the upper end of that range.", "The remaining notes are on the crystal's structure and ground state.", "Spin–orbit coupling takes the ground state's density of states at the Fermi level from 0.52 to 0.72 per eV per atom. So large a change may come from a sharp peak, and is then unreliable."]}, "run_times": {"this_property": ["Our DFT code, r²SCAN+rVV10 single point with density of states (14 atoms, 144 k-points, 847-point k-mesh for the density of states, spin-polarised): 3.0 min on 16 vCPUs (Intel Xeon)."]}}